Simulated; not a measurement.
{"fragment": "HfNBr2", "formula": "HfNBr2", "face": "HfN(100)", "about": "Part of a network of reactions for the thermal atomic layer deposition of HfN on itself. The slab was cut from the crystal at rev-vdW-DF2's lattice (a = 4.529 Å), and is 6.9 Å thick, with its lowest 50% of atoms held and Hf and N outermost. In rev-vdW-DF2 it had the lowest surface energy of 6 endings with the film's own formula, of 6 low-index faces that aren't polar, each in its smallest cell. In rev-vdW-DF2's tests of this slab with Cl, CO and an adatom, a finer k-mesh than the energies' moved an energy of adsorption by up to 0.02 eV (1.1%), a wider cell (where the site was the same) by 0.01 eV (0.6%), and more held layers by 0.07 eV (3.0%), where the percentages are of those energies' mean size. Its low work function can bring the program's warning of density in the vacuum, but 7.5 Å more vacuum moved the energies of NH₃, NH₂ and Br by at most 0.001 eV (0.1% of their binding). Vibrations are taken on a rigid slab, so by the reduced mass the stretch of a bond to one of its N, other than H's, can be a quarter or more too low.", "method": "Plane-wave PAW DFT. rev-vdW-DF2 made the structures and vibrations, from starts that learned potentials proposed, and r²SCAN+rVV10, optB88-vdW and RPBE are single points on those structures. optB88-vdW is close kin to rev-vdW-DF2, so their agreement shows little, and RPBE has no dispersion, so it binds large fragments too weakly. A star marks what is adsorbed. Each fragment is alone in its cell on a clean face, where a film that grows is crowded and rough. Energies are electronic, with no zero-point energy unless they say so. The slab is Hf40N40, with its lowest 40 atoms held, in a cell of 1.03 nm² by 22.5 Å, with a dipole correction. Its k-mesh is 2×2 shifted for structures and 3×3 for energies, which are extrapolated from a Gaussian smearing of 0.2 eV. Each energy had a search for lower electronic states. rev-vdW-DF2's also tested for a magnet, and the other methods have spin only where it found one. Free molecules and solids were relaxed in rev-vdW-DF2 too, in cells and meshes of their own, and each method has one cutoff for them and the slab. Atoms count as bonded within 1.22 times the sum of their covalent radii plus 0.1 Å, and hollows of different stacking aren't told apart. Wavenumbers are with the slab held still, so by the reduced mass the stretch of a bond to one of its atoms is too low, by up to about half where that atom is much the lighter.", "search": "The learned potential PET-MAD relaxed 112 starts, which were made by docking it at random sites. It then tried 64 changes to the lowest. Another learned potential relaxed 144 more starts. DFT relaxed 3 of the proposed structures.", "known_errors": ["Against 9 binding energies of H, O and small molecules on Ru, Rh and Ir, derived from measurements, the mean absolute error was 0.33 eV (29% of the mean size) in rev-vdW-DF2, 0.49 (43%) in r²SCAN+rVV10, 0.33 (29%) in optB88-vdW and 0.29 (25%) in RPBE. In rev-vdW-DF2, all of them were too strong. RPBE's error is mostly that of NH₃ and two alkanes, which it binds too weakly or not at all. In rev-vdW-DF2, 7 differences between them of over 0.2 eV (0.61 on average) were 25% off, and 100% had the right sign. So rev-vdW-DF2 missed our pass mark (0.2 eV and 25%, with differences under 50% off and 85% right in sign). Trends between faces are barely tested. No measured case had a halogen, a precursor or a large ligand, or was on Mo or a compound.", "In all 26 whole reactions that were checked against tabulated enthalpies (of metal halides, carbonyls and RuO₄), all four methods put the way from the gaseous precursor to the film too far uphill, by a mean 1.6 to 1.9 eV a molecule (47% to 57% of the mean size). Their spread doesn't show this error, and how it's shared among the steps is unknown.", "A random 75 early fragments were searched again, about three times as hard and from another seed. In rev-vdW-DF2 that found a state over 0.1 eV lower (3% of a mean formation energy) in 6 of them, by at most 0.8 eV. The larger ones among them had had about 50 to 65 starts on PET-MAD, where later ones have 112."], "formation_energy_eV": {"reaction": "Hf(solid) + 2 HBr(g) + NH3(g) → HfNBr2* + 2.5 H2(g)", "rev-vdW-DF2": -5.53, "r²SCAN+rVV10": -6.15, "optB88-vdW": -5.96, "RPBE": -4.38, "range": "1.77 eV, 32% of their mean size (0.62 eV without RPBE)", "signs": "agree"}, "in_rev-vdW-DF2": {"bonded": "Hf to 4 Hf and 1 N; Br to 1 Hf (×2); N to 1 Hf", "bonds_to_the_slab_Å": {"Hf1–N(s)": [2.13], "Hf1–Hf(s)": [2.99, 3.27, 3.27, 3.44], "Br2–Hf(s)": [2.85], "Br3–Hf(s)": [2.85], "N4–Hf(s)": [2.01]}, "own_bonds_Å": {"Hf1–Br2": 2.64, "Hf1–Br3": 2.64, "Hf1–N4": 1.86}, "bader_charge_e": -0.9, "bader_charges_e": {"Hf1": 1.82, "Br2": -0.68, "Br3": -0.67, "N4": -1.37}, "work_function_eV": {"clean": 2.87, "with_it": 3.65}, "d_band_centre_of_the_bonded_atoms_when_clean_eV": 1.44, "largest_move_of_a_slab_atom_Å": 0.31, "wavenumbers_cm-1": "45 52 59 92 102 109 146 188 202 245 589 764", "poses_and_their_eV_above_it_on_the_structures_mesh": [["Hf to 4 Hf and 1 N; Br to 1 Hf (×2); N to 1 Hf", 0.0], ["Hf to 4 Hf and 1 N; Br to 1 Hf (×2); N to 1 Hf", 0.34], ["Hf to 4 Hf and 1 N; Br to 1 Hf (×2); N to 2 Hf", 0.64]], "structure_Å": "Hf1 0.00 0.00 2.22; Br2 -2.48 0.73 2.78; Br3 2.08 -1.53 2.78; N4 0.83 1.67 2.14; Hf(s) -1.13 -2.26 -0.11; Hf(s) 0.97 1.94 0.16; Hf(s) -2.19 0.86 -0.05; Hf(s) 2.00 -1.23 -0.05; N(s) -0.08 -0.17 0.09"}, "run_times": ["a search for a fragment's poses with the learned potential PET-MAD (84 atoms): 418 s on 16 vCPUs (AMD EPYC).", "relaxations with a learned potential, and not DFT (84 atoms): 17 s on one shared H100.", "rev-vdW-DF2 relaxation of a slab, 4 runs (80 to 84 atoms): 41 to 438 s each on 16 vCPUs (AMD EPYC, Intel Xeon).", "rev-vdW-DF2 single point on a slab, with a search for lower electronic states, 3 runs (80 to 84 atoms): 29 to 457 s each on 16 vCPUs (AMD EPYC).", "r²SCAN+rVV10 single point on a slab, with a search for lower electronic states, 2 runs (80 to 84 atoms): 256 to 399 s each on 16 vCPUs (AMD EPYC, Intel Xeon).", "optB88-vdW single point on a slab, with a search for lower electronic states, 2 runs (80 to 84 atoms): 164 to 195 s each on 16 vCPUs (Intel Xeon).", "RPBE single point on a slab, with a search for lower electronic states, 2 runs (80 to 84 atoms): 51 to 69 s each on 16 vCPUs (AMD EPYC, Intel Xeon).", "rev-vdW-DF2 force constants of an adsorbate by finite differences in the DFT code (84 atoms): 889 s on 16 vCPUs (Intel Xeon)."]}